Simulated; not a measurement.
{"formula": "HgWCl6", "space_group": "C2/m", "property": "relaxed structure and formation energy", "method": {"name": "r²SCAN+U+rVV10 (U = 3 eV on W)", "program": "dft", "known_error": "On oxides and halides with a U in our tests, it missed measured formation enthalpies by 0.03 eV per atom and volumes by 2% on average. Its competing phases and elements may have used any of our builds. Put on one zero, their energies agreed within 0.13 meV per atom in nine of ten, but about one magnetic run in fifty ended in another state."}, "notes": ["DFT took every step of the relaxation. No distortion of lower symmetry was looked for, except any that an order of spins or orbitals brings, so the crystal may be unstable against one.", "The values with spin–orbit coupling rest on a further run, with no atom moved. All the others leave it out.", "The hull is built from a list of measured and predicted phases of these elements, in the same method. Most of those were relaxed by a learned potential and then loosely by DFT, which in a few left the potential's cell as it was.", "The energies of the metals with a U, and of O₂, F₂ and Cl₂, each have a shift that is fitted to measured formation enthalpies.", "A label such as Cl1 counts that element's sites, in the structure's order.", "The formation energy is relative to solid Hg, W's fitted energy and Cl₂'s fitted energy.", "Our list of phases has no other structure of this formula, so none was compared.", "The formation energy isn't corrected for spin–orbit coupling.", "In our tests on five chlorides and bromides, the gap in r²SCAN with a U was up to 1.5 eV too narrow."], "caution": "Some of these results are doubtful; see the notes after them.", "values": {"formation_energy_eV_per_atom": -0.826, "energy_above_hull_meV_per_atom": 93, "band_gap_eV": 1.43, "gap_is_direct": false, "least_direct_gap_eV": 1.56, "density_g_per_cm3": 4.72, "volume_Å3_per_atom": 26.24, "magnetic_order": "none", "band_gap_with_spin_orbit_eV": 1.47, "least_direct_gap_with_spin_orbit_eV": 1.54, "dimensions_of_bonding": 1, "is_polar": false, "nearest_neighbours_Å": {"W–Cl": 2.3, "Hg–Cl": 2.62}, "neighbours": {"Hg": "6 Cl (4 at 2.62 and 2 at 3.06 Å)", "W": "6 Cl (2 at 2.30 and 4 at 2.39 Å) [WCl₆ octahedron, angles 86 to 94°]", "Cl1": "1 W at 2.30 Å and 1 Hg at 3.06 Å (W–Cl–Hg 178°)", "Cl2": "1 W at 2.39 Å and 1 Hg at 2.62 Å (W–Cl–Hg 98°)"}, "shortest_distances_of_other_pairs_Å": {"Hg–W": 3.79}, "lowest_mixture_of_other_formulas": [{"formula": "HgCl2", "space_group": "Pnma", "share_of_atoms": 0.375, "formation_energy_eV_per_atom": -0.77, "structure_is_from": "the Materials Project"}, {"formula": "WCl5", "space_group": "P-1", "share_of_atoms": 0.375, "formation_energy_eV_per_atom": -0.957, "structure_is_by_analogy": true}, {"formula": "WCl3", "space_group": "R-3", "share_of_atoms": 0.25, "formation_energy_eV_per_atom": -1.085}], "energy_above_that_mixture_meV_per_atom": 93, "lower_form_from_a_second_start": {"space_group": "P-1", "cell": {"a": 6.15, "b": 6.244, "c": 6.43, "alpha": 97.27, "beta": 103.02, "gamma": 117.09}, "sites": [["Hg", "1a", 0, 0, 0], ["W", "1h", 0.5, 0.5, 0.5], ["Cl", "2i", 0.1068, 0.4426, 0.2677], ["Cl", "2i", 0.2786, 0.2652, 0.7176], ["Cl", "2i", 0.4223, 0.1152, 0.2598]]}}, "structure": {"cell": {"a": 6.616, "b": 10.342, "c": 6.511, "beta": 109.54}, "sites": [["Hg", "2a", 0, 0, 0], ["W", "2d", 0, 0.5, 0.5], ["Cl", "4i", 0.2806, 0, 0.709], ["Cl", "8j", 0.2251, 0.3417, 0.7364]], "relaxed_in": "r²SCAN+U+rVV10 (U = 3 eV on W)", "before_relaxation": {"source": "a calculated one from the Alexandria database", "space_group": "C2/m", "cell": {"a": 7.987, "b": 10.726, "c": 7.051, "beta": 108.45}, "sites": [["Hg", "2a", 0, 0, 0], ["W", "2d", 0, 0.5, 0.5], ["Cl", "4i", 0.3303, 0, 0.7109], ["Cl", "8j", 0.1814, 0.3483, 0.6961]]}}, "notes_on_the_results": {"notes": ["Through its 6 Cl, Hg shares edges with 2 W, and corners with 2 W. Through its 6 Cl, W shares edges with 2 Hg, and corners with 2 Hg.", "The strongest bonds, judged by their lengths, form chains, and the shortest contact between those is Hg–Cl at 3.06 Å.", "Started from a learned potential's guess instead, DFT relaxes the crystal into another form, with space group P-1 and 25.82 Å³ per atom, which is 71 meV per atom lower, and which the energy above the hull doesn't count. That form is antiferromagnetic, with moments of up to 1.22 μB within atomic spheres.", "Neighbours in that form: Hg has 6 Cl (2 at 2.47, 2 at 2.77 and 2 at 2.92 Å, the nearest two 180° apart). W has 6 Cl (2 at 2.35, 2 at 2.38 and 2 at 2.46 Å) [WCl₆ octahedron]. Cl1 has 1 W at 2.38 Å and 1 Hg at 2.77 Å (W–Cl–Hg 92°). Cl2 has 1 W at 2.35 Å and 1 Hg at 2.92 Å (W–Cl–Hg 176°). Cl3 has 1 W at 2.46 Å and 1 Hg at 2.47 Å (W–Cl–Hg 98°). The shortest Hg–W distance is 3.71 Å.", "In that form the strongest bonds, judged by their lengths, form chains, and the shortest contact between those is Hg–Cl at 2.92 Å.", "The other values and the later notes are of the crystal, and not of that form.", "No moments survive from a start with parallel spins.", "Occupations of the d shells' natural orbitals, out of 1 for each spin, with U = 3 eV on W: W, 0.91, 0.42, 0.35, 0.24 × 2 in both spins.", "The band gap is indirect, from a point near k = (0, 0.38, 0.5) to the zone-boundary point k = (0, 1, 0). The least direct gap lies at the zone-boundary point k = (0.5, 0.5, 0). Here k is in the reciprocal axes of the conventional cell."]}, "run_times": {"relaxation_and_ground_state": ["The learned potential PET-MAD, first guess at the structure, which DFT may not use (8 atoms): 14 s on 4 vCPUs (AMD EPYC).", "r²SCAN+U+rVV10 single point, 28 runs: from 7 s (8 atoms, 30 k-points) to 35 s (8 atoms, 48 k-points, spin-polarised) on 4 vCPUs (Intel Xeon), summing to 8.6 min.", "r²SCAN+U+rVV10 single point, 9 runs (16 atoms, spin-polarised, light settings): from 8 s (24 k-points) to 10 s (18 k-points) on 16 vCPUs (Intel Xeon), summing to 81 s.", "r²SCAN+U+rVV10 search for the lowest filling of the orbitals, 4 runs (spin-polarised, light settings): from 97 s (16 atoms, 8 k-points) to 5.3 min (8 atoms, 12 k-points) on 4 vCPUs (Intel Xeon), summing to 13 min.", "r²SCAN+U+rVV10 relaxation, 16 runs: from 6 s (8 atoms, 48 k-points, 2 steps) to 64 s (16 atoms, 24 k-points, spin-polarised, 12 steps) on 16 vCPUs, summing to 8.7 min.", "r²SCAN+U+rVV10 relaxation, 3 runs (8 atoms, 45 k-points): from 22 s (5 steps) to 28 s (6 steps) on 4 vCPUs (Intel Xeon), summing to 75 s.", "r²SCAN+U+rVV10 single point, 5 runs (spin-polarised, light settings): from 27 s (16 atoms, 21 k-points) to 35 s (8 atoms, 36 k-points) on 4 vCPUs (Intel Xeon), summing to 2.6 min.", "r²SCAN+U+rVV10 single point (16 atoms, 18 k-points, spin-polarised, light settings): 14 s on 16 vCPUs (Intel Xeon).", "r²SCAN+U+rVV10 relaxation, 2 runs (8 atoms, 192 k-points, spin-polarised, 7 steps): 56 s to 1.9 min each on 16 vCPUs.", "r²SCAN+U+rVV10 single point with band energies, 2 runs (8 atoms, 192 k-points): 4 s (bands at 32 k-points) and 9 s (bands at 85 k-points) on 16 vCPUs.", "r²SCAN+U+rVV10 single point with band energies (8 atoms, 192 k-points, bands at 15 k-points): 24 s on 4 vCPUs (Intel Xeon).", "r²SCAN+U+rVV10+SOC single point with band energies (8 atoms, 30 k-points, bands at 11 k-points): 4 s on 16 vCPUs (AMD EPYC).", "Together these used 5.3 vCPU-hours."]}}